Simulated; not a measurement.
{"formula": "AuIrS2", "space_group": "P6_3/mmc", "property": "spin–orbit splittings at the band edges", "method": {"name": "r²SCAN with spin–orbit coupling", "program": "dft", "known_error": "In our tests on 11 semiconductors with no atom heavier than tellurium, r²SCAN's split-off energies were typically 5% under the measured ones (in Carrier and Wei, arXiv:cond-mat/0403409), while its gaps are usually too narrow, and its spin splittings have had only one test against measurement (Sakano et al., arXiv:1205.3005)."}, "notes": ["The bands, and so the gap, were made self-consistent with spin–orbit coupling, with no atom moved.", "The crystal has an inversion, which with time reversal keeps every level twofold, so no band's spins are split.", "Coordinates of k are in the reciprocal axes of the conventional cell.", "The remaining notes are on the crystal's structure and ground state.", "The gap in r²SCAN is typically 20 to 30% too narrow, by our tests."], "structure": {"cell": {"a": 3.58, "c": 13.851}, "sites": [["Au", "2c", "1/3", "2/3", 0.25], ["Ir", "2a", 0, 0, 0], ["S", "4f", "1/3", "2/3", 0.0837]], "relaxed_in": "r²SCAN", "starting_structure": "a calculated one from the Alexandria database"}, "values": {"r²SCAN_gap_without_the_coupling_eV": 1.28, "r²SCAN_gap_with_the_coupling_eV": 1.29, "valence_top_at": "near k = (0.18, 0, 0)", "conduction_bottom_at": "near k = (0.32, 0, 0)", "valence_spin_splitting_meV": 0, "valence_spin_splitting_coefficient_α_eV_Å": 0, "conduction_spin_splitting_meV": 0, "conduction_spin_splitting_coefficient_α_eV_Å": 0}, "ground_state": {"method": "r²SCAN", "program": "dft", "energy_above_hull_meV_per_atom": 0, "magnetic_order": "none"}, "notes_on_the_results": {"notes": ["Without the coupling, neither edge is a threefold level that lies clear of the other bands, so no split-off energy is given."]}, "run_times": {"this_property": ["r²SCAN+SOC single point with band energies (8 atoms, 98 k-points, with a search for the band edges over many further k-points): 6 s on 16 vCPUs (AMD EPYC)."]}}